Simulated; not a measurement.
{"step": "Ru(hfac)2(CO)2* + O* → Ru(hfac)2(CO)* + CO2*", "abbreviations": {"hfac": "hexafluoroacetylacetonate, C5HO2F6"}, "face": "Ru(0001)", "about": "Part of a network of reactions for the thermal atomic layer deposition of Ru on itself. The slab was cut from the crystal at rev-vdW-DF2's lattice (a = 2.711, c = 4.276 Å), and is 6.4 Å thick, with its lowest 50% of atoms held. In rev-vdW-DF2's tests of this slab with Cl, CO and an adatom, a finer k-mesh than the energies' moved an energy of adsorption by up to 0.01 eV (0.5%), a wider cell (where the site was the same) by 0.01 eV (0.6%), and more held layers by 0.07 eV (3.3%), where the percentages are of those energies' mean size.", "method": "Plane-wave PAW DFT in our DFT code. rev-vdW-DF2 made the structures and vibrations, from starts that learned potentials proposed, and r²SCAN+rVV10, optB88-vdW and RPBE are single points on those structures. optB88-vdW is close kin to rev-vdW-DF2, so their agreement shows little, and RPBE has no dispersion, so it binds large fragments too weakly. A star marks what is adsorbed. Each fragment is alone in its cell on a clean face, where a film that grows is crowded and rough. Energies are electronic, with no zero-point energy unless they say so. The slab is Ru100, with its lowest 50 atoms held, in a cell of 1.59 nm² by 27.5 Å, with a dipole correction. Its k-mesh is 2×2 shifted for structures and 3×3 shifted for energies, which are extrapolated from a Gaussian smearing of 0.2 eV. Each energy had a search for lower electronic states. rev-vdW-DF2's also tested for a magnet, and the other methods have spin only where it found one. Wavenumbers are with the slab held still, so by the reduced mass the stretch of a bond to one of its atoms is too low, by up to about half where that atom is much the lighter. Reactants and products are each at their lowest found, and apart, from runs that aren't among those timed here. For a metal complex that any cycle doses, a whole silane, H2, O2, O3 and N2O, that is only among the forms in which it lands from the gas. Atoms count as bonded within 1.22 times the sum of their covalent radii plus 0.1 Å, and hollows of different stacking aren't told apart.", "search": "The learned potential PET-MAD began 36 scans and 80 guesses with the bonds half made, and refined the lowest, which it also tried at 24 other places. Another learned potential climbed from 32 copies of the lowest tops. DFT tried 3 of the lowest paths, and a lower one may exist. Moves between sites and conformers are taken to be faster than the step. One calculator jumped between all these structures, which is the likely cause of any warning on its trajectory's energy.", "known_errors": ["Against 15 barriers of small molecules on Ru, Rh, Ir and NiAl, derived from measurements (three are those of functionals that match molecular beams, one of them RPBE), the mean absolute error was 0.41 eV (46% of the mean size) in rev-vdW-DF2, 0.50 (55%) in r²SCAN+rVV10, 0.35 (39%) in optB88-vdW and 0.16 (18%) in RPBE. On average rev-vdW-DF2 put the 7 from the gas 0.56 eV (77%) too low, the 5 splittings on the surface 0.29 eV (31%) too low and the 3 recombinations 0.28 eV (22%) too high. In rev-vdW-DF2, 29 differences between them of over 0.2 eV (0.87 on average) were 58% off, and 86% had the right sign. So rev-vdW-DF2 missed our pass mark (0.2 eV and 25%, with differences under 50% off and 85% right in sign). RPBE met it. Trends between faces are barely tested. No measured case had a halogen, a precursor or a large ligand, or was on Mo or a silicide.", "In all 26 whole reactions that were checked against tabulated enthalpies (of metal halides, carbonyls and RuO₄), all four methods put the way from the gaseous precursor to the film too far uphill, by a mean 1.6 to 1.9 eV a molecule (47% to 57% of the mean size). Their spread doesn't show this error, and how it's shared among the steps is unknown.", "A random 162 steps were searched again on PET-MAD alone, about three times as hard and from another seed. In rev-vdW-DF2 its top was over 0.1 eV lower (about 14% of a typical barrier) in 24, and that much higher in 11. Only 10 of the lower ones were converged saddles that lead to the products, and those were at most 0.5 eV lower.", "As a test of the program alone, VASP made r²SCAN+rVV10 single points on the same structures for 1099 steps of smaller fragments without spin. Its barriers differed from our DFT code's by a mean 0.004 eV (0.6% of their mean size), and by at most 0.03."], "outcome": "The top is a saddle that was converged on DFT's forces, with a negative curvature along its mode. DFT relaxations from its two sides gave the structures before and after it. Those could stop at 0.05 eV/Å, so either may be a shelf and no true minimum.", "top_above_the_reactants_eV": {"rev-vdW-DF2": 1.94, "r²SCAN+rVV10": 2.24, "optB88-vdW": 1.98, "RPBE": 1.18, "range": "1.06 eV, 58% of their mean size (0.30 eV without RPBE)"}, "reaction_energy_eV": {"rev-vdW-DF2": -0.24, "r²SCAN+rVV10": -0.32, "optB88-vdW": 0.0, "RPBE": 0.13, "range": "0.45 eV, 261% of their mean size (0.32 eV without RPBE)", "signs": "differ, but only by RPBE's"}, "rates": {"about": "By transition-state theory, at kT/h over the highest in free energy of the top and the two sides, with no tunnelling, diffusion or count of equivalent paths. Where two fragments meet, a constant is per site, and is to be multiplied by both coverages. The adsorbate's atoms vibrate harmonically on a rigid slab, with imaginary modes and those under 50 cm⁻¹ raised to that, which understates the entropy of what is loosely bound.", "°C": [200, 300, 400], "forward": {"rev-vdW-DF2_zero_point_change_to_the_top_eV": 0.02, "rev-vdW-DF2_prefactor_over_the_top_at_300_°C_per_s": "1.6e+13", "log10_rate_constant_per_s": {"rev-vdW-DF2": [-7.7, -4.0, -1.4], "r²SCAN+rVV10": [-10.9, -6.6, -3.7], "optB88-vdW": [-8.1, -4.4, -1.8], "RPBE": [0.4, 2.7, 4.2], "range": [11.3, 9.3, 7.9], "range_without_RPBE": [3.2, 2.6, 2.3]}}, "backward": {"rev-vdW-DF2_zero_point_change_to_the_top_eV": 0.04, "rev-vdW-DF2_prefactor_over_the_top_at_300_°C_per_s": "2.3e+13", "log10_rate_constant_per_s": {"rev-vdW-DF2": [-10.3, -6.2, -3.2], "r²SCAN+rVV10": [-14.4, -9.5, -6.1], "optB88-vdW": [-8.3, -4.5, -1.8], "RPBE": [1.7, 3.8, 5.2], "range": [16.1, 13.3, 11.3], "range_without_RPBE": [6.1, 5.0, 4.3]}}}, "in_rev-vdW-DF2": {"apart": {"Ru(hfac)2(CO)2*": "O to 1 Ru (×3); C to 1 Ru (×5)", "O*": "O to 3 Ru", "Ru(hfac)2(CO)*": "Ru to 2 Ru; O to 1 Ru (×4); C to 1 Ru (×6)", "CO2*": "O to 1 Ru (×2); C to 3 Ru"}, "along_the_path": {"before": {"eV_against_the_top_on_the_structures_mesh": -1.05, "parting_Ru1–C2_Å": 2.15, "forming_C2–O34_Å": 2.88, "bonded": "Ru to 2 Ru; C to 3 Ru; O to 1 Ru (×3); C to 1 Ru (×3); O to 3 Ru"}, "top": {"eV_against_the_top_on_the_structures_mesh": 0.0, "parting_Ru1–C2_Å": 2.14, "forming_C2–O34_Å": 1.66, "bonded": "Ru to 1 Ru; C to 1 Ru (×4); O to 1 Ru (×3); O to 3 Ru"}, "after": {"eV_against_the_top_on_the_structures_mesh": -0.81, "parting_Ru1–C2_Å": 3.31, "forming_C2–O34_Å": 1.3, "bonded": "Ru to 2 Ru; C to 3 Ru; O to 1 Ru (×4); C to 1 Ru (×3)"}}, "at_the_top": {"bonds_to_the_slab_Å": {"Ru1–Ru(s)": [2.93], "C2–Ru(s)": [1.99], "O3–Ru(s)": [2.22], "O20–Ru(s)": [2.13], "C21–Ru(s)": [2.21], "C22–Ru(s)": [2.27], "C24–Ru(s)": [2.23], "O25–Ru(s)": [2.09], "O34–Ru(s)": [2.04, 2.25, 2.25]}, "own_bonds_Å": {"Ru1–C2": 2.14, "C2–O3": 1.24, "Ru1–C4": 1.85, "C4–O5": 1.15, "Ru1–O6": 2.04, "O6–C7": 1.27, "C7–C8": 1.4, "C8–C10": 1.4, "Ru1–O11": 2.07, "C10–O11": 1.27, "C10–C12": 1.54, "C12–F13": 1.35, "C12–F14": 1.34, "C12–F15": 1.35, "C7–C16": 1.54, "C16–F17": 1.34, "C16–F18": 1.35, "C16–F19": 1.35, "Ru1–O20": 2.13, "O20–C21": 1.39, "C21–C22": 1.44, "C22–C24": 1.47, "Ru1–O25": 2.19, "C24–O25": 1.41, "C24–C26": 1.53, "C26–F27": 1.36, "C26–F28": 1.36, "C26–F29": 1.36, "C21–C30": 1.53, "C30–F31": 1.34, "C30–F32": 1.39, "C30–F33": 1.35, "C2–O34": 1.66}, "bader_charge_e": -2.1, "bader_charges_e": {"Ru1": 1.22, "C2": 0.8, "O3": -1.09, "C4": 1.0, "O5": -1.08, "O6": -1.04, "C7": 0.8, "C8": -0.01, "C10": 0.81, "O11": -1.05, "C12": 1.78, "F13": -0.61, "F14": -0.62, "F15": -0.62, "C16": 1.78, "F17": -0.62, "F18": -0.62, "F19": -0.62, "O20": -1.0, "C21": 0.44, "C22": -0.1, "C24": 0.4, "O25": -1.02, "C26": 1.72, "F27": -0.63, "F28": -0.64, "F29": -0.64, "C30": 1.71, "F31": -0.61, "F32": -0.63, "F33": -0.64, "O34": -0.84}, "work_function_eV": {"clean": 5.29, "with_it": 5.36}, "d_band_centre_of_the_bonded_atoms_when_clean_eV": -1.46, "largest_move_of_a_slab_atom_Å": 0.18, "wavenumbers_cm-1": "380i 10 21 27 29 35 47 53 57 62 66 70 82 94 104 108 113 118 122 137 157 174 180 186 200 222 227 239 249 254 255 270 273 284 306 322 331 334 349 358 381 396 416 437 448 457 465 490 493 495 507 508 512 519 531 545 551 562 567 578 587 612 624 642 667 674 700 721 724 743 753 776 799 810 863 933 938 943 1009 1039 1070 1071 1089 1099 1108 1125 1138 1145 1154 1164 1202 1206 1228 1284 1390 1408 1446 1523 1570 2006 3066 3157", "structure_Å": "Ru1 0.00 0.00 2.82; C2 -1.75 0.78 1.88; O3 -2.38 1.82 2.15; C4 -1.38 -0.79 3.77; O5 -2.15 -1.32 4.44; O6 -0.11 1.91 3.54; C7 0.33 2.27 4.68; C8 0.87 1.48 5.70; H9 1.08 1.95 6.66; C10 1.24 0.15 5.51; O11 1.18 -0.54 4.44; C12 1.83 -0.65 6.69; F13 0.91 -1.53 7.13; F14 2.92 -1.34 6.32; F15 2.17 0.15 7.72; C16 0.24 3.80 4.87; F17 -0.95 4.27 4.46; F18 0.42 4.16 6.15; F19 1.21 4.39 4.13; O20 0.63 -1.89 2.08; C21 1.98 -2.25 2.15; C22 3.13 -1.38 2.19; H23 4.01 -1.81 2.67; C24 3.15 0.08 2.05; O25 1.88 0.69 1.93; C26 4.04 0.82 3.05; F27 3.62 0.73 4.34; F28 4.10 2.15 2.79; F29 5.31 0.33 3.04; C30 2.10 -3.52 2.99; F31 1.64 -3.35 4.23; F32 1.33 -4.55 2.45; F33 3.36 -3.99 3.07; O34 -2.76 -0.48 1.51; Ru(s) -1.11 0.14 0.11; Ru(s) -2.61 2.51 0.06; Ru(s) 0.14 -2.20 0.03; Ru(s) 2.82 -2.24 0.11; Ru(s) 4.14 0.14 0.06; Ru(s) 1.49 0.23 -0.08; Ru(s) -2.64 -2.19 0.05; Ru(s) -4.04 0.10 0.03"}}, "notes": ["Ru(hfac)2(CO)2* is taken as it lands from the gas, with no full bond from its Ru to the slab. A form with one may be much lower, and may be the one in which it lands on another face.", "Whatever has over nine atoms other than H is in a wider cell than the rest. Each energy is taken against its own cell's clean slab."], "run_times": ["a search for a fragment's poses with the learned potential PET-MAD (133 atoms): 2,227 s on 16 vCPUs (AMD EPYC).", "a search for a step's saddles with the learned potential PET-MAD (134 atoms): 8,594 s on 16 vCPUs (Intel Xeon).", "rev-vdW-DF2 search for a saddle and its ends in our DFT code, with the learned potential PET-MAD choosing the steps, 2 runs (134 atoms): 2,007 to 14,204 s each on 16 vCPUs (AMD EPYC, Intel Xeon).", "rev-vdW-DF2 relaxation of a slab in our DFT code (100 atoms): 82 s on 16 vCPUs (AMD EPYC).", "rev-vdW-DF2 single point on a slab in our DFT code, with a search for lower electronic states, 2 runs (100 atoms): 43 to 1,062 s each on 16 vCPUs (AMD EPYC).", "r²SCAN+rVV10 single point on a slab in our DFT code, with a search for lower electronic states, 2 runs (100 to 134 atoms): 330 to 1,116 s each on 16 vCPUs (AMD EPYC, Intel Xeon).", "optB88-vdW single point on a slab in our DFT code, with a search for lower electronic states, 2 runs (100 to 134 atoms): 94 to 193 s each on 16 vCPUs (AMD EPYC).", "RPBE single point on a slab in our DFT code, with a search for lower electronic states, 2 runs (100 to 134 atoms): 73 to 253 s each on 16 vCPUs (AMD EPYC, Intel Xeon).", "searches for saddles and their ends with a learned potential, and not DFT (134 atoms): 10 s on one shared H100.", "a run of our DFT code that needed more memory (134 atoms): 1,092 s on 16 vCPUs (Intel Xeon).", "rev-vdW-DF2 single point on a slab in our DFT code, with a search for lower electronic states (134 atoms): 694 s on 32 vCPUs (AMD EPYC).", "rev-vdW-DF2 force constants of an adsorbate by finite differences in our DFT code, 6 runs (134 atoms): 1,843 to 5,742 s each on 16 vCPUs (AMD EPYC, Intel Xeon)."]}